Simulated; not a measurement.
{"formula": "MgMn2(PO4)2F2", "space_group": "P-1", "property": "band gap", "method": {"name": "HSE06, without phonons or spin–orbit coupling", "program": "dft", "known_error": "In our tests on 44 magnetic insulators of 3d metals, HSE06 missed the measured gap, mostly an edge of absorption, by 0.7 eV on average, and was usually too wide."}, "notes": ["Whether the gap is direct is judged in the zone of the magnetic cell, which is twice as large as the crystal's primitive cell and folds its bands.", "Excitations within a partly filled d shell can absorb light far below this gap.", "The remaining notes are on the crystal's structure and ground state.", "r²SCAN+U can choose the wrong magnetic order, or give one to a crystal that really has none."], "caution": "The crystal's structure or ground state is in some doubt; see the notes after the results.", "structure": {"cell": {"a": 5.084, "b": 5.345, "c": 7.204, "alpha": 109.44, "beta": 106.89, "gamma": 91.3}, "sites": [["Mg", "1a", 0, 0, 0], ["Mn", "1c", 0, 0.5, 0], ["Mn", "1f", 0.5, 0, 0.5], ["P", "2i", 0.3951, 0.5924, 0.745], ["O", "2i", 0.1919, 0.6776, 0.8738], ["O", "2i", 0.3037, 0.317, 0.0982], ["O", "2i", 0.341, 0.2888, 0.6483], ["O", "2i", 0.3483, 0.7459, 0.5985], ["F", "2i", 0.134, 0.8858, 0.2357]], "relaxed_in": "r²SCAN+U (U = 1.7 eV on Mn)", "starting_structure": "a calculated one from the Materials Project"}, "values": {"band_gap_eV": 3.32, "gap_type": "indirect", "least_direct_gap_eV": 3.39, "sizes_of_the_largest_moments_within_atomic_spheres_μB": {"Mn": 3.38}}, "ground_state": {"method": "r²SCAN+U", "program": "dft", "energy_above_hull_meV_per_atom": 55, "band_gap_eV": 1.74, "magnetic_order": "antiferromagnetic"}, "notes_on_the_results": {"notes": ["The remaining notes are on the crystal's structure and ground state.", "Learned potentials relaxed some other structures of this formula and put them higher, and DFT didn't calculate them, so one may still be lower."]}, "run_times": {"this_property": ["HSE06 single point with band energies (30 atoms, 24 k-points, bands at 5 k-points, spin-polarised): 80 s on 16 vCPUs (AMD EPYC)."]}}